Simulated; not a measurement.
{"formula": "FeTh2S5", "space_group": "C2/c", "property": "infrared spectrum", "method": {"name": "r²SCAN, from the harmonic vibrations at Γ and the Born charges, with those charges from Berry phases, and with the electronic permittivity in HSE06", "program": "dft", "known_error": "In our tests of r²SCAN on 200 measured infrared and Raman lines of 41 crystals, half of the frequencies were within 1.6% and nine in ten within 7%, soft ones worst, but no intensity was compared with a measurement; none of those tests was on a magnet."}, "notes": ["In our tests HSE06's electronic permittivity was 5% below the measured one in MnO, and 7 to 25% below PBEsol+U's in four oxides.", "By symmetry, the optical modes are 10Ag + 11Bg, seen in Raman spectra alone; and 12Au + 12Bu, seen in infrared spectra alone.", "Only a few kinds of bond are examined in naming a mode's motion, so it may also stretch others.", "The lines are at their harmonic, transverse frequencies. Stability away from Γ wasn't calculated. Intensities are areas, averaged over directions and for a mole of the formula as it's written. A relative one has the largest as 100, and is null where symmetry forbids the line. Brackets give the direction of the field that is absorbed. Only the main shares of the kinetic energy are given.", "The values leave out spin–orbit coupling.", "The remaining notes are on the crystal's structure and ground state.", "r²SCAN can choose the wrong magnetic order, or give one to a crystal that really has none."], "caution": "The crystal's structure or ground state is in some doubt; see the notes after the results.", "structure": {"cell": {"a": 15.027, "b": 6.45, "c": 7.192, "beta": 97.11}, "sites": [["Fe", "4c", 0.25, 0.25, 0], ["Th", "8f", 0.1066, 0.2221, 0.5776], ["S", "4e", 0, 0.0734, 0.25], ["S", "8f", 0.0914, 0.3729, 0.9331], ["S", "8f", 0.2211, 0.0733, 0.3103]], "relaxed_in": "r²SCAN", "starting_structure": "a calculated one from the Materials Project"}, "values": {"infrared_active_lines": 24, "strongest_line_cm-1": 179, "its_intensity_km_per_mol": 1086, "total_intensity_km_per_mol": 4903, "highest_polar_longitudinal_frequency_cm-1": 353, "lines": [{"frequency_cm-1": 61, "symmetry": "Bg", "relative_intensity": null, "raman_active": true, "kinetic_energy": "Th 96%"}, {"frequency_cm-1": 76, "symmetry": "Ag", "relative_intensity": null, "raman_active": true, "kinetic_energy": "Th 96%"}, {"frequency_cm-1": 77, "symmetry": "Bu (⊥ b)", "relative_intensity": 1, "raman_active": false, "kinetic_energy": "Th 80%"}, {"frequency_cm-1": 78, "symmetry": "Au (∥ b)", "relative_intensity": 0, "raman_active": false, "kinetic_energy": "Th 90%"}, {"frequency_cm-1": 79, "symmetry": "Bg", "relative_intensity": null, "raman_active": true, "kinetic_energy": "Th 92%"}, {"frequency_cm-1": 91, "symmetry": "Au (∥ b)", "relative_intensity": 3, "raman_active": false, "kinetic_energy": "Fe 69%, Th 21%"}, {"frequency_cm-1": 95, "symmetry": "Ag", "relative_intensity": null, "raman_active": true, "kinetic_energy": "Th 92%"}, {"frequency_cm-1": 96, "symmetry": "Bg", "relative_intensity": null, "raman_active": true, "kinetic_energy": "Th 91%"}, {"frequency_cm-1": 102, "symmetry": "Bu (⊥ b)", "relative_intensity": 3, "raman_active": false, "kinetic_energy": "Fe 71%, Th 16%"}, {"frequency_cm-1": 104, "symmetry": "Au (∥ b)", "relative_intensity": 0, "raman_active": false, "kinetic_energy": "Th 55%, Fe 34%"}, {"frequency_cm-1": 113, "symmetry": "Bu (⊥ b)", "relative_intensity": 16, "raman_active": false, "kinetic_energy": "Fe 54%, Th 24%, S 22%"}, {"frequency_cm-1": 117, "symmetry": "Au (∥ b)", "relative_intensity": 3, "raman_active": false, "kinetic_energy": "Fe 72%, S 22%"}, {"frequency_cm-1": 123, "symmetry": "Ag", "relative_intensity": null, "raman_active": true, "kinetic_energy": "Th 95%"}, {"frequency_cm-1": 142, "symmetry": "Bu (⊥ b)", "relative_intensity": 9, "raman_active": false, "kinetic_energy": "Fe 82%", "motion": "stretches Fe–S"}, {"frequency_cm-1": 144, "symmetry": "Au (∥ b)", "relative_intensity": 33, "raman_active": false, "kinetic_energy": "Fe 47%, S 38%"}, {"frequency_cm-1": 152, "symmetry": "Bg", "relative_intensity": null, "raman_active": true, "kinetic_energy": "S 94%", "motion": "stretches Fe–S"}, {"frequency_cm-1": 168, "symmetry": "Bu (⊥ b)", "relative_intensity": 34, "raman_active": false, "kinetic_energy": "S 72%, Fe 22%", "motion": "stretches Fe–S"}, {"frequency_cm-1": 173, "symmetry": "Ag", "relative_intensity": null, "raman_active": true, "kinetic_energy": "S 97%", "motion": "stretches Fe–S"}, {"frequency_cm-1": 175, "symmetry": "Au (∥ b)", "relative_intensity": 22, "raman_active": false, "kinetic_energy": "S 54%, Th 34%"}, {"frequency_cm-1": 177, "symmetry": "Ag", "relative_intensity": null, "raman_active": true, "kinetic_energy": "S 95%"}, {"frequency_cm-1": 179, "symmetry": "Bu (⊥ b)", "relative_intensity": 100, "raman_active": false, "kinetic_energy": "S 70%, Fe 20%"}, {"frequency_cm-1": 185, "symmetry": "Bg", "relative_intensity": null, "raman_active": true, "kinetic_energy": "S 93%"}, {"frequency_cm-1": 199, "symmetry": "Bu (⊥ b)", "relative_intensity": 56, "raman_active": false, "kinetic_energy": "S 81%", "motion": "stretches Fe–S"}, {"frequency_cm-1": 201, "symmetry": "Au (∥ b)", "relative_intensity": 33, "raman_active": false, "kinetic_energy": "S 64%, Fe 34%", "motion": "stretches Fe–S"}, {"frequency_cm-1": 211, "symmetry": "Ag", "relative_intensity": null, "raman_active": true, "kinetic_energy": "S 99%"}, {"frequency_cm-1": 212, "symmetry": "Au (∥ b)", "relative_intensity": 1, "raman_active": false, "kinetic_energy": "S 85%", "motion": "stretches Fe–S"}, {"frequency_cm-1": 213, "symmetry": "Bg", "relative_intensity": null, "raman_active": true, "kinetic_energy": "S 99%"}, {"frequency_cm-1": 219, "symmetry": "Ag", "relative_intensity": null, "raman_active": true, "kinetic_energy": "S 97%"}, {"frequency_cm-1": 235, "symmetry": "Au (∥ b)", "relative_intensity": 17, "raman_active": false, "kinetic_energy": "S 94%"}, {"frequency_cm-1": 237, "symmetry": "Bu (⊥ b)", "relative_intensity": 55, "raman_active": false, "kinetic_energy": "S 93%"}, {"frequency_cm-1": 238, "symmetry": "Ag", "relative_intensity": null, "raman_active": true, "kinetic_energy": "S 100%"}, {"frequency_cm-1": 238, "symmetry": "Bu (⊥ b)", "relative_intensity": 3, "raman_active": false, "kinetic_energy": "S 95%"}, {"frequency_cm-1": 242, "symmetry": "Au (∥ b)", "relative_intensity": 10, "raman_active": false, "kinetic_energy": "S 95%"}, {"frequency_cm-1": 256, "symmetry": "Bu (⊥ b)", "relative_intensity": 15, "raman_active": false, "kinetic_energy": "S 94%", "motion": "stretches Fe–S"}, {"frequency_cm-1": 260, "symmetry": "Bg", "relative_intensity": null, "raman_active": true, "kinetic_energy": "S 98%"}, {"frequency_cm-1": 267, "symmetry": "Bg", "relative_intensity": null, "raman_active": true, "kinetic_energy": "S 98%"}, {"frequency_cm-1": 270, "symmetry": "Au (∥ b)", "relative_intensity": 0, "raman_active": false, "kinetic_energy": "S 98%", "motion": "stretches Fe–S"}, {"frequency_cm-1": 273, "symmetry": "Ag", "relative_intensity": null, "raman_active": true, "kinetic_energy": "S 98%"}, {"frequency_cm-1": 278, "symmetry": "Bg", "relative_intensity": null, "raman_active": true, "kinetic_energy": "S 100%", "motion": "stretches Fe–S"}, {"frequency_cm-1": 285, "symmetry": "Bu (⊥ b)", "relative_intensity": 17, "raman_active": false, "kinetic_energy": "S 98%"}, {"frequency_cm-1": 300, "symmetry": "Ag", "relative_intensity": null, "raman_active": true, "kinetic_energy": "S 98%"}, {"frequency_cm-1": 302, "symmetry": "Bg", "relative_intensity": null, "raman_active": true, "kinetic_energy": "S 99%"}, {"frequency_cm-1": 323, "symmetry": "Bu (⊥ b)", "relative_intensity": 0, "raman_active": false, "kinetic_energy": "S 100%"}, {"frequency_cm-1": 325, "symmetry": "Au (∥ b)", "relative_intensity": 18, "raman_active": false, "kinetic_energy": "S 99%"}, {"frequency_cm-1": 335, "symmetry": "Bg", "relative_intensity": null, "raman_active": true, "kinetic_energy": "S 99%"}]}, "ground_state": {"method": "r²SCAN", "program": "dft", "energy_above_hull_meV_per_atom": 20, "magnetic_order": "antiferromagnetic"}, "notes_on_the_results": {"notes": ["The Born charges, as means over directions and each element's atoms, are 2.12 for Fe, 5.92 for Th and −2.79 for S. A line's dipole needn't follow from the mean Born charges, since their principal values run from 1.74 to 2.58 for Fe and from −3.91 to −1.79 for S.", "The remaining notes are on the crystal's structure and ground state.", "Without a U, the gap in r²SCAN of a compound with moments on an open d shell can be several times too narrow."]}, "run_times": {"this_property": ["r²SCAN finite-difference Γ-point phonons with their ground state (16 atoms, 72 k-points, spin-polarised): 21 min on 16 vCPUs (Intel Xeon).", "r²SCAN single point with Berry-phase polarisation, 25 runs (16 atoms, 6×6×6 k-mesh, spin-polarised): 58 s to 2.6 min each on 16 vCPUs, summing to 48 min.", "HSE06 single point (16 atoms, 30 k-points, spin-polarised): 2.1 min on 16 vCPUs (Intel Xeon).", "HSE06 DFPT permittivity and Born charges with their ground state (16 atoms, 30 k-points, further k-points of its own for the field's response, spin-polarised): 13 min on 32 vCPUs (Intel Xeon).", "Together these used 26 vCPU-hours."]}}